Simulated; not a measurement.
{"formula": "Ba2MgIrO6", "space_group": "Fm-3m", "property": "magnetic ordering temperature, exchange couplings and magnons", "method": {"name": "r²SCAN linear response, with a classical Monte Carlo", "program": "The DFT code and UppASD 6.0.2"}, "notes": ["These values belong to the calculated collinear order, which may well not be the real one, and another order would have others.", "The spins are turned slightly, with all the electrons free to relax, and the energy is mapped on E = −Σ J e·e over pairs of unit vectors, so a positive J favours parallel spins.", "The model leaves out anisotropy, which can hold a collinear order against a small gain.", "The Curie–Weiss temperature is much rougher than an ordering temperature, and can have the wrong sign where couplings compete.", "A coupling's neighbours are the number of such pairs that an atom of its first site has, on average.", "With the same couplings, quantum spins S would have mean-field and Curie–Weiss temperatures (S + 1)/S times as large as these classical ones.", "The values leave out spin–orbit coupling.", "The remaining notes are on the crystal's structure and ground state.", "The magnetic orders were compared without spin–orbit coupling, which is strong on Ir, and can change which is lowest.", "r²SCAN can choose the wrong magnetic order, or give one to a crystal that really has none."], "caution": "Some of these results are doubtful; see the notes after them.", "values": {"neel_temperature_K": null, "mean_field_temperature_K": null, "curie_weiss_temperature_K": -335, "model_keeps_the_order": false, "magnon_bandwidth_meV": null, "mean_spins_with_what_they_induce_μB": {"Ir": 2.83}, "chief_couplings": [{"pair": "Ir–Ir", "distance_Å": 5.71, "neighbours": 4, "spins": "parallel", "J_meV": -9.8}, {"pair": "Ir–Ir", "distance_Å": 5.71, "neighbours": 8, "spins": "opposed", "J_meV": -6.5}, {"pair": "Ir–Ir", "distance_Å": 8.08, "neighbours": 6, "spins": "parallel", "J_meV": 0.9}, {"pair": "Ir–Ir", "distance_Å": 9.9, "neighbours": 16, "spins": "opposed", "J_meV": -0.03}, {"pair": "Ir–Ir", "distance_Å": 9.9, "neighbours": 8, "spins": "parallel", "J_meV": 0.03}]}, "structure": {"cell": {"a": 8.08}, "sites": [["Ba", "8c", 0.25, 0.25, 0.25], ["Mg", "4a", 0, 0, 0], ["Ir", "4b", 0.5, 0.5, 0.5], ["O", "24e", 0.26, 0, 0]], "relaxed_in": "r²SCAN", "starting_structure": "a calculated one from the Alexandria database"}, "ground_state": {"method": "r²SCAN", "program": "dft", "energy_above_hull_meV_per_atom": 0, "magnetic_order": "antiferromagnetic"}, "notes_on_the_results": {"notes": ["In this calculation it is an insulator. The moment on O (0.21 μB) counts as induced, and not as a spin. Induced moments are by Hirshfeld's partitioning.", "All of one atom's couplings add up to: Ir +18.4 meV. In such a sum each counts as positive where it favours this order. The model fades them out between 7 and 14 Å, and each sum is of the faded ones, though the chief couplings are given whole. Pairs that the crystal's symmetry relates have different couplings in this order, which no Heisenberg model on a rigid lattice would give. One cause may be that the order strains the cell, so that the pairs' lengths differ from those listed by up to 0.02 Å. The couplings are therefore averaged, and then add up to: Ir +35.7 meV. In the model, parallel spins lie 61 meV per spin above this order, with the structure held.", "In the model this order is stable against every small turn, so no spiral, canting or other order lies lower. That is for the averaged couplings. With those that were calculated, a small turn lowers this order's energy markedly, so a canted state or another order may lie lower.", "In a classical Monte Carlo (UppASD) it orders at 64 K, against 138 K in mean field. Couplings that oppose this order cancel 46% of those that favour it. The Monte Carlo's figure is sensitive to errors in that share.", "Magnons, by UppASD's linear spin-wave theory without anisotropy: their band is 46 meV wide, and long waves travel at 28 km/s in the fastest direction. The long waves' speed in the slowest direction couldn't be settled.", "Since the couplings that were calculated leave this order far from stable, neither its ordering temperatures nor its magnons count as values.", "The response is on a k-mesh of 108 points, with a smearing of 0.05 eV.", "The remaining notes are on the crystal's structure and ground state.", "Without a U, the gap in r²SCAN of a compound with moments on an open d shell can be several times too narrow."]}, "run_times": {"this_property": ["r²SCAN single point (20 atoms, 64 k-points, spin-polarised, light settings): 21 s on 4 vCPUs (AMD EPYC).", "r²SCAN single point with exchange couplings (20 atoms, 108 k-points, spin-polarised): 3.0 min on 16 vCPUs (Intel Xeon).", "UppASD, classical Heisenberg Monte Carlo temperature scan with the model's ground state and spin waves (2 spins and 86 couplings per cell, supercells of some thousands of spins): 1.8 min on 2 vCPUs (AMD EPYC).", "Together these used 54 vCPU-minutes."]}}